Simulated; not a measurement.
{"molecule": "nPr", "what": "The cross section and rate for the ionisation of propyl radical by electrons, with its polarisability, in the gas", "formula": "C3H7", "smiles": "[CH2]CC", "about": "Each species is calculated as one molecule in vacuum, in its lowest form found. Molecules are chosen to fill series, and some have never been made.", "series": ["The ions of hydrocarbon radicals, in the gas"], "method": {"structure": "The lowest form found of the neutral, a doublet, from starts that the learned potential OrbMol-v2 proposed. It was relaxed in ωB97X-D3(BJ), in PySCF.", "cross_section": "The binary-encounter-Bethe (BEB) model of Kim and Rudd (Phys. Rev. A 50, 3954), a formula with no fitted constant, on the binding and kinetic energies of Hartree–Fock orbitals from PySCF 2.15.1. Those are in def2-TZVP. The level with the largest share (99%) of the orbital that ωB97X-D3(BJ)'s ion lacks is moved to ωB97M-V's vertical ionisation energy, as is any that lies above that, and the others keep Hartree–Fock's energies, which are often too deep. The rates depend strongly on those levels, so they're rougher than the peak. It's the total over all the ions that a collision gives, but leaves out excitation followed by autoionisation. Orbitals of like energies are listed together.", "on_G₀W₀'s_levels": "The same sum, on ωB97X-D3(BJ)'s orbitals in that basis, with their binding energies from PySCF's G₀W₀ (density-fitted, by analytic continuation), and with no level moved. Each estimates a band of the photoelectron spectrum, without spin–orbit coupling, though beyond about 20 eV a real band often breaks up into satellites. Levels that DFT puts deeper than 40 eV only keep DFT's energies, and are marked so. A level's make-up is Löwdin's, in the free atoms' orbitals. Each spin has levels of its own, which only roughly stand for the ion's multiplets.", "dipole_and_polarisability": "ωB97M-V without its VV10 term, in PySCF, with all electrons in x2c-TZVPPall and diffuse functions. The polarisability is the electronic part alone, from the dipole in small static fields."}, "checks_against_measurements": ["On 13 measured peak cross sections of main-group molecules (etchants, CO2 and halides of Si, Ga, Ge and Sn), BEB on Hartree–Fock's levels is off by a mean of 1.54 Å² (20.6%), and it misses the limits that were set beforehand (20% in values, 50% in their differences, and 85% of those with the right sign). Its mean signed error is -9.8%, and its largest is 3.71 Å². Its differences between related molecules are 38% off, and 10 of the 11 that are clearly not zero have the right sign. On those 13, BEB on G₀W₀'s levels is off by 22.7%, and misses the limits too. On 7 more (alcohols, oxides of nitrogen and C2H2), which are too few to judge, the two are off by 12.5% and 20.6%, or 16.1% and 19.5% with a rough value for SiMe4.", "The rates, and the cross sections away from the peak, aren't checked.", "On 240 measured photoelectron bands up to 20 eV, of 50 small closed-shell molecules with no metal (matched in order), G₀W₀ is off by a mean of 0.24 eV (1.6%) and at most 1.0 eV, which passes the limit of 3% that was set beforehand. On 58 measured first bands of closed shells, many with heavy atoms, G₀W₀ is off by a mean of 0.15 eV (1.3%) and at most 0.5 eV, which passes the limit of 3% that was set beforehand. Radicals' aren't checked.", "On 16 measured polarisabilities (of hydrides, halides, three metallocenes and OsO4), ωB97M-V is off by a mean of 0.31 Å³ (3.6%), which passes the limit of 6% that was set beforehand, as do its trends. It had no case like this one, so this counts as unchecked."], "vertical_ionisation_energy_eV": {"ωB97M-V": 8.24, "PBE0-D3(BJ)": 8.41, "r²SCAN-D4": 8.49, "B2GP-PLYP-D3(BJ)": 8.33, "CCSD(T)": 8.38}, "Hartree–Fock_orbitals_[binding_eV,kinetic_eV,electrons]": [[9.4, 32.2, 1, "moved to the ionisation energy"], [13.2, 31.0, 3], [13.5, 31.9, 2], [13.7, 28.7, 1], [15.3, 28.6, 2], [16.2, 25.1, 1], [16.7, 25.1, 3], [20.9, 32.4, 1], [21.8, 33.4, 1], [24.2, 35.5, 1], [25.2, 36.5, 1], [28.6, 35.5, 2], [305.2, 435.9, 6]], "BEB_cross_section_Å²": {"10 eV": 0.187, "12 eV": 0.391, "15 eV": 0.964, "20 eV": 2.72, "30 eV": 5.46, "50 eV": 7.78, "70 eV": 8.27, "100 eV": 8.04, "200 eV": 6.34, "500 eV": 3.69, "1000 eV": 2.23}, "its_peak": {"eV": 74, "Å²": 8.28}, "BEB_rate_coefficient_for_Maxwellian_electrons_m³_per_s": {"kT = 2 eV": {"value": 2.4e-16, "with_the_methods'_highest_and_lowest_ionisation_energies": [2.1e-16, 2.4e-16]}, "kT = 3 eV": {"value": 1.6e-15, "with_the_methods'_highest_and_lowest_ionisation_energies": [1.5e-15, 1.6e-15]}, "kT = 5 eV": {"value": 1e-14, "with_the_methods'_highest_and_lowest_ionisation_energies": [9.8e-15, 1e-14]}, "kT = 10 eV": {"value": 5.5e-14, "with_the_methods'_highest_and_lowest_ionisation_energies": [5.4e-14, 5.5e-14]}}, "on_G₀W₀'s_levels": {"G₀W₀_levels_[binding_eV,kinetic_eV,electrons,make-up]": [[8.5, 32.3, 1, "88% C 2p"], [12.7, 31.6, 4, "63% C 2p, 34% H 1s"], [13.0, 31.3, 2, "64% C 2p, 34% H 1s"], [14.5, 29.4, 2, "68% C 2p, 28% H 1s"], [15.5, 25.9, 2, "68% C 2p, 28% H 1s"], [15.9, 25.3, 2, "66% C 2p, 29% H 1s"], [19.3, 33.5, 1, "37% H 1s, 32% C 2s"], [19.8, 34.1, 1, "36% H 1s, 33% C 2s"], [21.8, 36.6, 1, "49% C 2s, 31% H 1s"], [22.4, 37.2, 1, "51% C 2s, 31% H 1s"], [25.1, 36.2, 2, "64% C 2s, 26% H 1s"], [279.4, 435.5, 6, "99% C 1s", "DFT's"]], "BEB_cross_section_Å²": {"10 eV": 0.148, "12 eV": 0.341, "15 eV": 1.09, "20 eV": 3.08, "30 eV": 6.09, "50 eV": 8.49, "70 eV": 8.96, "100 eV": 8.66, "200 eV": 6.79, "500 eV": 3.93, "1000 eV": 2.37}, "its_peak": {"eV": 72, "Å²": 8.96}, "BEB_rate_coefficient_for_Maxwellian_electrons_m³_per_s": {"kT = 2 eV": 2.3e-16, "kT = 3 eV": 1.7e-15, "kT = 5 eV": 1.1e-14, "kT = 10 eV": 6e-14}, "agreement": "Its first level, at 8.50 eV, is 3% above ωB97M-V's vertical ionisation energy. Its peak is 8% above that on Hartree–Fock's levels, and its rate at kT = 3 eV is 6% above theirs."}, "in_ωB97M-V": {"dipole_moment_D": 0.35, "mean_polarisability_Å³": 6.06}, "atoms_in_ωB97X-D3(BJ)_Å": "C 0.000 0.000 0.000; C -1.249 -0.070 0.806; C -2.366 0.822 0.267; H 0.794 -0.724 0.139; H 0.186 0.838 -0.662; H -1.032 0.214 1.849; H -1.594 -1.110 0.864; H -2.642 0.529 -0.749; H -2.046 1.868 0.238; H -3.260 0.762 0.893", "run_times": ["ωB97X-D3(BJ) relaxations of a neutral species, with its vibrations, and its single points in four functionals and with spin–orbit coupling, and its ions at that structure, its Hartree–Fock orbitals and its dipole in small fields, in PySCF (10 atoms): 338 s on 4 vCPUs (AMD EPYC).", "ωB97X-D3(BJ) single points of a neutral and its cation, with the neutral's Hartree–Fock orbitals and G0W0 levels, in PySCF (10 atoms): 16 s on 4 vCPUs (AMD EPYC)."]}